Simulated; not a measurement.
{"formula": "LaPt3Ge2", "space_group": "P6_3/mmc", "property": "orbital make-up of the electronic states", "method": {"name": "r²SCAN, with Löwdin's projections of the states", "program": "our DFT code", "known_error": "In our tests on 61 crystals, our DFT code and VASP agreed within 0.05 eV on a centre and 1 point on a share nine times in ten, but another choice of orbitals often changes a share by 10 to 60% of itself, and typically moves a centre by 0.1 eV, or by 0.3 for an early metal's d and 0.7 for a metal's p."}, "notes": ["Our DFT code projects the states on free atoms' orbitals, made orthogonal by Löwdin's method, and our own script averages over energy, so counts and shares are approximate.", "A shell's centre is the mean energy of the middle 80% of its filled states, over all its element's atoms, and its marks are the means around their 10% and 90% points. Its count includes its share of the bonds, so a formally empty shell has one too.", "Energies are from the Fermi level, and states are counted down to −12 eV, or −17 for La 5d, Ge 4s and Ge 4p. A shell may have gaps between its marks, so its centre is a mean and needn't be a level. Weight in a distant band can pull a mark far out, and the centre too.", "Densities of states are of both spins, and are converged to about 5%, except beside narrow peaks and in dips. Those at the Fermi level are averaged over about 0.1 eV, so beside a steep edge they take in its tail.", "The rest of the states lies in shells that aren't named, such as most elements' outer s, or in no orbital, as between the atoms. Most metals' empty p shells aren't projected on, so their neighbours' counts and shares take in part of that weight.", "The d shell of La is wide enough to take in part of the neighbours' states, so its weight in the filled states and at the Fermi level can be too high.", "The f shell of La is empty in the free atom, so its count is mixed in from other states, and its weight in the filled states and at the Fermi level depends much on the projection.", "These states are calculated without spin–orbit coupling, which would split Pt 5d."], "values": {"filled_shells": {"La 5d": {"electrons_per_atom": 2.1, "centre_eV": -2.79, "lower_mark_eV": -7.8, "upper_mark_eV": -0.3}, "La 4f": {"electrons_per_atom": 0.2, "centre_eV": -2.08, "lower_mark_eV": -5.2, "upper_mark_eV": -0.3}, "Pt 5d": {"electrons_per_atom": 9.0, "centre_eV": -3.66, "lower_mark_eV": -5.9, "upper_mark_eV": -1.6}, "Ge 4s": {"electrons_per_atom": 1.4, "centre_eV": -9.25, "lower_mark_eV": -10.9, "upper_mark_eV": -3.2}, "Ge 4p": {"electrons_per_atom": 2.8, "centre_eV": -3.89, "lower_mark_eV": -6.7, "upper_mark_eV": -0.7}}, "states_at_the_fermi_level_per_eV_per_atom": 0.45, "mean_states_per_eV_per_atom_in_ranges_from_the_fermi_level": {"−1.5 to 0 eV": 0.47, "−0.3 to 0 eV": 0.49, "0 to 0.3 eV": 0.42, "0 to 1.5 eV": 0.38}, "shares_at_the_fermi_level_percent": {"Pt 5d": 34, "La 5d": 26, "Ge 4p": 25, "Ge 4s": 3, "La 4f": 3, "the rest": 9}, "states_at_the_fermi_level_per_eV_per_atom_of_its_element": {"La 5d": 0.69, "La 4f": 0.075, "Pt 5d": 0.31, "Ge 4s": 0.039, "Ge 4p": 0.34}}, "structure": {"cell": {"a": 4.327, "c": 13.906}, "sites": [["La", "2b", 0, 0, 0.25], ["Pt", "2a", 0, 0, 0], ["Pt", "4f", "1/3", "2/3", 0.0894], ["Ge", "4f", "1/3", "2/3", 0.606]], "relaxed_in": "r²SCAN", "starting_structure": "a calculated one from the Alexandria database"}, "ground_state": {"method": "r²SCAN", "program": "our DFT code", "energy_above_hull_meV_per_atom": 90, "magnetic_order": "none"}, "notes_on_the_results": {"notes": ["Within 1.5 eV of the Fermi level the density of states, per eV and atom and averaged over about 0.1 eV, is highest (0.57) at −0.40 eV. Within 1.5 eV of the Fermi level it is lowest (0.34) at −1.35 eV.", "The remaining notes are on the crystal's structure and ground state.", "Another structure of this formula, one from Alexandria in space group C2/m, lies 76 meV per atom below the crystal."]}, "run_times": {"this_property": ["Our DFT code, r²SCAN single point with density of states (12 atoms, 300 k-points, 1,620-point k-mesh for the density of states): 22 s on 16 vCPUs (Intel Xeon)."]}}